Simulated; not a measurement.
{"formula": "La3RhAg", "space_group": "P-1", "property": "orbital make-up of the electronic states", "method": {"name": "r²SCAN, with Löwdin's projections of the states", "program": "our DFT code", "known_error": "In our tests on 61 crystals, our DFT code and VASP agreed within 0.05 eV on a centre and 1 point on a share nine times in ten, but another choice of orbitals often changes a share by 10 to 60% of itself, and typically moves a centre by 0.1 eV, or by 0.3 for an early metal's d and 0.7 for a metal's p."}, "notes": ["Our DFT code projects the states on free atoms' orbitals, made orthogonal by Löwdin's method, and our own script averages over energy, so counts and shares are approximate.", "A shell's centre is the mean energy of the middle 80% of its filled states, over all its element's atoms, and its marks are the means around their 10% and 90% points. Its count includes its share of the bonds, so a formally empty shell has one too.", "Energies are from the Fermi level, and states are counted down to −12 eV, or −17 for La 5d. A shell may have gaps between its marks, so its centre is a mean and needn't be a level. Weight in a distant band can pull a mark far out, and the centre too.", "Densities of states are of both spins, and are converged to about 5%, except beside narrow peaks and in dips. Those at the Fermi level are averaged over about 0.1 eV, so beside a steep edge they take in its tail.", "The rest of the states lies in shells that aren't named, such as most elements' outer s, or in no orbital, as between the atoms. Most metals' empty p shells aren't projected on, so their neighbours' counts and shares take in part of that weight.", "The d shell of La is wide enough to take in part of the neighbours' states, so its weight in the filled states and at the Fermi level can be too high.", "The f shell of La is empty in the free atom, so its count is mixed in from other states, and its weight in the filled states and at the Fermi level depends much on the projection."], "caution": "The crystal's structure or ground state is in some doubt; see the notes after the results.", "values": {"filled_shells": {"La 5d": {"electrons_per_atom": 2.2, "centre_eV": -1.65, "lower_mark_eV": -3.7, "upper_mark_eV": -0.2}, "La 4f": {"electrons_per_atom": 0.2, "centre_eV": -1.84, "lower_mark_eV": -3.7, "upper_mark_eV": -0.2}, "Rh 4d": {"electrons_per_atom": 8.2, "centre_eV": -2.86, "lower_mark_eV": -3.5, "upper_mark_eV": -2.0}, "Ag 4d": {"electrons_per_atom": 9.7, "centre_eV": -4.92, "lower_mark_eV": -5.3, "upper_mark_eV": -4.6}}, "states_at_the_fermi_level_per_eV_per_atom": 0.94, "mean_states_per_eV_per_atom_in_ranges_from_the_fermi_level": {"−1.5 to 0 eV": 0.7, "−0.3 to 0 eV": 0.83, "0 to 0.3 eV": 0.99, "0 to 1.5 eV": 1.3}, "shares_at_the_fermi_level_percent": {"La 5d": 71, "La 4f": 7, "Rh 4d": 4, "Ag 4d": 1, "the rest": 16}, "states_at_the_fermi_level_per_eV_per_atom_of_its_element": {"La 5d": 1.11, "La 4f": 0.11, "Rh 4d": 0.2, "Ag 4d": 0.062}}, "structure": {"cell": {"a": 5.891, "b": 6.962, "c": 8.609, "alpha": 100.31, "beta": 103.86, "gamma": 115.6}, "sites": [["La", "2i", 0.0578, 0.1993, 0.3299], ["La", "2i", 0.2921, 0.8385, 0.1276], ["La", "2i", 0.3519, 0.472, 0.768], ["Rh", "2i", 0.2381, 0.1614, 0.9662], ["Ag", "2i", 0.3599, 0.7618, 0.4865]], "relaxed_in": "r²SCAN", "starting_structure": "a calculated one from the Alexandria database"}, "ground_state": {"method": "r²SCAN", "program": "our DFT code", "energy_above_hull_meV_per_atom": 39, "magnetic_order": "none"}, "notes_on_the_results": {"notes": ["Within 1.5 eV of the Fermi level the density of states, per eV and atom and averaged over about 0.1 eV, is highest (2.11) at the upper end of that range. Within 1.5 eV of the Fermi level it is lowest (0.40) at −1.35 eV.", "The remaining notes are on the crystal's structure and ground state.", "Another structure of this formula, one built by analogy with a form of La₃RhSn, in space group Pnma, lies 32 meV per atom below the crystal."]}, "run_times": {"this_property": ["Our DFT code, r²SCAN single point with density of states (10 atoms, 210 k-points, 1,287-point k-mesh for the density of states): 3.5 min on 16 vCPUs (Intel Xeon)."]}}